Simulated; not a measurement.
{"formula": "Sc3AuC", "space_group": "Imma", "property": "Bader charges", "method": {"name": "r²SCAN, with Bader's analysis of the density", "program": "our DFT code", "known_error": "In our tests on over 100 crystals, our DFT code's and VASP's mean charges of an element differed by 0.01 e in the median, and by about 0.3 e at most, in perchlorates, where our DFT code's match a calculation with all the electrons."}, "notes": ["A Bader charge is not an oxidation state: in a salt it's usually smaller, and in an alloy it also counts how the atoms share the space.", "Our own script averages the atoms' charges, and gives any maximum of the density on a bond between two like atoms of a non-metal or metalloid to those atoms.", "Electrons between the atoms, as in an electride, count as an atom's unless the density has a maximum there.", "The values leave out spin–orbit coupling."], "values": {"mean_charges_e": {"Sc": 1.62, "Au": -2.54, "C": -2.33}, "mean_basin_volumes_Å3": {"Sc": 11.3, "Au": 37.5, "C": 17.9}}, "structure": {"cell": {"a": 6.39, "b": 8.822, "c": 6.344}, "sites": [["Sc", "4e", 0, 0.25, 0.0771], ["Sc", "8g", 0.25, 0.5409, 0.25], ["Au", "4e", 0, 0.25, 0.5105], ["C", "4a", 0, 0, 0]], "relaxed_in": "r²SCAN", "starting_structure": "a calculated one from the Open Quantum Materials Database"}, "ground_state": {"method": "r²SCAN", "program": "our DFT code", "energy_above_hull_meV_per_atom": 0, "magnetic_order": "none"}, "notes_on_the_results": {"notes": ["The remaining notes are on the crystal's structure and ground state.", "The crystal's relaxation began in space group Pnma with 20 atoms in the primitive cell, and ended within 0.03 Å of the higher symmetry of space group Imma."]}, "run_times": {"this_property": ["Our DFT code, r²SCAN single point with Bader charges (10 atoms, 8×8×8 k-mesh): 27 s on 4 vCPUs (Intel Xeon)."]}}